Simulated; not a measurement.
{"film": "MoSi2", "face": "tetragonal MoSi₂(110)", "precursor": "MoCl4", "co_reactants": ["SiH3CH3"], "about": "A calculated cycle of thermal atomic layer deposition (ALD), in growth on one face of the film itself, so it says nothing of nucleation on another material. Its values are calculated, and use a measurement only where they say so. The precursor and the process may never have been tried, and volatility wasn't calculated. * marks an adsorbed species, (g) a gas and (s) a solid. Formulas show which atoms are joined, and no multiple bonds.", "caveat": "In rev-vdW-DF2's tests of this slab with Cl, CO and an adatom, a finer k-mesh than the energies' moved an energy of adsorption by up to 0.005 eV (0.2%), a wider cell (where the site was the same) by 0.007 eV (0.3%), and more held layers by 0.04 eV (2.1%), where the percentages are of those energies' mean size. The film is taken to be this form of the crystal, though it may grow in another, or be amorphous.", "series": ["Thermal ALD on tetragonal MoSi₂(110) with SiH3CH3, in which the metal's precursor changes", "Thermal ALD on tetragonal MoSi₂(110) from MoCl4, in which the co-reactant changes", "Thermal ALD from MoCl4 and SiH3CH3, in which the film or its face changes"], "conditions": "MoCl4 at 10 Pa for 2 s, then SiH3CH3 at 100 Pa for 10 s, each followed by 5 s in vacuum. Single MoCl4 units are in equilibrium with larger molecules, which are taken to land as such units with no barrier.", "method": {"slab": "The slab was cut from the crystal at rev-vdW-DF2's lattice (a = 3.215, c = 7.867 Å), and is 6.8 Å thick, with its lowest 50% of atoms held and Mo and Si outermost. In rev-vdW-DF2 its surface energy is 8% above that of the lowest face that was tried, (112), at chemical potentials midway between those of the film's equilibria with its two neighbouring solids.", "dft": "Plane-wave PAW DFT in our DFT code. Each adsorbed fragment and each step was calculated alone on a slab about 11 to 14 Å wide. Learned potentials proposed poses and paths, and rev-vdW-DF2 gave the structures and the adsorbates' harmonic vibrations. r²SCAN+rVV10, optB88-vdW and RPBE are single points on those. optB88-vdW is close kin to rev-vdW-DF2, so their agreement shows little. RPBE has no dispersion, and can leave a molecule unbound on those structures, which acts as a false barrier to its landing, so its kinetics means little for bulky precursors.", "network": "The steps were listed by rule: the loss of each ligand, the scissions of small fragments, chosen transfers of H and of ligands, and the ways to volatile products. A step outside that list may be faster. A metal complex or silane that any of our cycles doses is taken only in the pose in which it lands, even where a step makes it on the face. Some have a form that is lower by 0.2 to about 2 eV, so such a step can be far too slow. No step here joins C* to C2*, which can matter. ", "rates": "Harmonic transition-state theory, on the adsorbates' own modes less a saddle's lowest, with those under 50 cm⁻¹ raised to that, and ideal gases with their full entropy. There's no tunnelling, and equivalent paths count once. Diffusion and a molecule's landing in its adsorbed state are assumed to have no barrier. An atom joins or leaves a solid, with no barrier, as a bare adatom. On a flat face a lone one usually lies well above the solid, so the last ligand may leave more easily at a real step or island. A metal atom can also do so with one of the face's O, as at a kink, and in a further run with one halogen. Either can give etching, which may or may not be real. Where DFT's layers of a compound film's own elements, or of Al or Zn, gather into islands, atoms also pass straight between those and the solids, which can speed etching as well as growth, though a step's values are a lone adatom's. Other atoms first have to leave theirs.", "simulation": "Our own mean-field rate equations, with 15 sites a nm² and nothing fitted to measurements, ran from the clean face for up to 100 cycles. Residues can go on building up for thousands, so even a growth that isn't marked as still changing may later fall, or stop. By-products never return, one with a metal, Si or B but no C or H leaves no faster than its vapour pressure in that functional allows (where it isn't also a reactant, and the calculated solids and 100 Pa of O2 can make it up; RPBE's is often many powers of ten above the others', and can give false etching), and the face keeps its structure. In a cycle, residues stay on top and block the face, and a solid that their chemical potentials favour is only noted. The precursor was also run by itself, on the steps that all its cycles on this face share, and once more with its metal's carbides, nitrides, oxides and phosphides free to grow and one atomic layer of the film within reach. Any carbon of its own can also become graphite, with no barrier, in a third such run, and in no other. In those three its own O, and its N except on a nitride, are crowded as its other fragments are. No other solid has a surface of its own, so the model can miss the growth of an oxide that ends a real window. The cycles ended sooner only where they repeated exactly, or were very slow to integrate. Any others are marked as still changing if their deposit varied by over 5% plus 0.005 atoms a nm² in the last 30, unless they swing. A swing's mean can depend on the time steps. The metal and each calculated compound of the film's two elements can grow, with no barrier to nucleation or to mixing, though a bare metal atom reaches a compound only through its pure solid, and one atomic layer of the earlier film can react in each cycle, or in the whole of a reactant's run by itself. Many windows rest on that depth. Si or B that nothing takes up stays adsorbed, so its dose limits itself by assumption. Bare foreign adatoms that are under 1e-20 a site name no solid, unless the face also holds islands of them, or bare carbon chains.", "crowding": "A fragment's binding weakens as in DFT's layers of it, or of one with the same two or more atoms other than H, and steeply beyond the densest, which a small cell can make too sharp for a large ligand. Any other, and NH3, is raised by the layer's spreading pressure times its van der Waals footprint, and if it's volatile by at most its binding. Any attraction in DFT's layers is left out, unless single atoms gather into islands. A gas with a calculated vapour pressure counts as volatile above 1e-4 Pa, a sharp switch that can itself start or stop the growth. Only this cycle's own layers lend their curves, so another cycle on this face may crowd the same fragment differently. A molecule that may lie on top of the layer takes almost no room, so one that evaporates slowly can pile up past a layer. A metal complex's saddle is raised as its reactants are, and any other by the mean of its two sides. There are no hydrogen bonds between unlike species, so NH3 and H2O are hindered too much. In 5678 of our rev-vdW-DF2 calculations of a fragment or a saddle in a layer of another, made after this rule was chosen, the mean rise was 0.52 eV, and 0.80 eV by this rule, whose mean error was 0.50 eV (77% of the rises' mean size). 40% of those layers were of O, CO, Cl or F, and 75% on pure metals. A full layer can jam, since a step's products need their whole size in it, which can give a false lack of growth. Growth can be very sensitive to those sizes: making one residue 7% smaller cut one cycle's a hundredfold, and giving fragments that differ only in H their own sizes, in place of one, moved some onsets by over 200 K, in several functionals alike. The model also assumes that H crowds only H, that bare metal atoms crowd only each other, that a co-reactant's own O, N, halogen, Si, B, Al or Zn species crowd only each other (but for O beside a halide or oxide precursor), and that all the rest crowd each other. In DFT's layers those groups do crowd each other. The assumption stands in for a real layer's defects and for reactions on top of it, so the groups' amounts can add up to more than a real face holds. One further run has a single group."}, "checks_against_measurements": ["This model missed our pass mark against published processes (70% of each outcome right, and temperatures within 50 K, better than guessing their median and 75% in order). So did an earlier version, whose cases guided its changes. It ran at its own doses, on flat faces, and is fitted to no case, but wasn't built blind to any. Growth counted, self-limited or not, at any temperature that the paper tried, unless one foreign solid stayed favoured. The figures are rev-vdW-DF2's. Its new cases are too few for a pass. Of 6 processes that grew the metal, it grew it in 3, but all of those are just old cases with one more dose. In 6 that grew an oxide or a nitride, it grew no metal, but nothing else either. For 7 precursors, its temperatures of decomposition were a mean 219 K from the published ones (42% of the absolute temperature; +162 K with its sign), or 120 K (23%; +40 K) if their carbon can become graphite, against 85 K for guessing their median. Many of the published ones are only upper bounds, and one is disputed. On the old cases, which are no test of the changes, it grew the metal in 19 of the 24 that did (RPBE in 4, and rev-vdW-DF2 in 2 if every adsorbate crowds every other), and wrongly in 3 of the 11 that didn't. It was off by 78 K (16%; +58 K) in 18 lowest reported temperatures of growth, against 47 K for guessing, and by 267 K (50%; +255 K) in 8 of decomposition, or 126 K (24%; +37 K) with graphite, against 86 K. Temperatures outside 50 to 650 °C count as those ends, and without graphite 9 of the 15 precursors didn't decompose below 650 °C. Most of the processes that grew the metal burn the ligands of Ru, Rh or Ir, and none confirms the model's growth from a chloride, or of a silicide or an aluminide.", "The model also missed our pass mark on published processes for Co, Cu, Ni, Pt, W and four nitrides, with no silicide or aluminide among them. They were listed beforehand, but the model was then changed after runs on closely related cycles, and a few weren't calculated. In rev-vdW-DF2 it grew the metal in 13 of 15 that did (7 if every adsorbate crowds every other, and 4 in RPBE), though two of those were only a Cu precursor's own decomposition. The count stayed at 13 until more of nitrogen's steps were added, which made it 14, but that came after these results had been seen, so the gain is no test. It grew the metal in just 2 of 12 more that had been set aside as poorer tests. It grew a conducting nitride in 2 of 10 that did, and only from 450 °C. Of 28 that gave an oxide, another nitride or nothing, it wrongly grew the conductor in 11 (4 with that crowding), and nothing in 14. With O₂ or O₃ as the only co-reactant, all 12 processes of Co, Cu, Ni and W really gave oxides, but it gave the metal in 7. It was off by a mean 122 K (23% of the absolute temperature; +89 K with its sign) in 11 lowest reported temperatures of growth, most of all on the nitrides, against 79 K for guessing their median. In 11 temperatures of decomposition, many only bounds and none on Cu or Ni, it was off by 264 K (51%; +264 K), or 135 K (26%; +84 K) with graphite, against 66 K. Those figures count as 650 °C the 2 that didn't grow below that, and the 7 that didn't decompose (1 with graphite).", "Against the tabulated enthalpies of 26 whole reactions of 12 precursors (halides, carbonyls and RuO₄), for each molecule of precursor, the mean absolute error was 1.57 eV (47% of the mean size) in rev-vdW-DF2, 1.59 (47%) in r²SCAN+rVV10, 1.94 (57%) in optB88-vdW and 1.76 (52%) in RPBE. Every one was too far uphill in every method, so the methods' spread doesn't show this error. VASP repeated three of them in all but RPBE, and was a further 0.05 to 0.36 eV uphill (2% to 13% of the error). In rev-vdW-DF2, 93 differences between them of over 0.3 eV (5.1 on average) were 15% off, and 95% had the right sign. So rev-vdW-DF2 missed our pass mark (0.5 eV and 15%). For 3 that burn two precursors' ligands, the mean absolute error was 5.53 eV (8.9% of the mean size) in rev-vdW-DF2, 4.46 (7.1%) in r²SCAN+rVV10, 5.67 (9.1%) in optB88-vdW and 4.88 (7.8%) in RPBE. So rev-vdW-DF2 missed our pass mark (the same).", "Against 15 barriers of small molecules on Ru, Rh, Ir and NiAl, derived from measurements (three are those of functionals that match molecular beams, one of them RPBE), the mean absolute error was 0.41 eV (46% of the mean size) in rev-vdW-DF2, 0.50 (55%) in r²SCAN+rVV10, 0.35 (39%) in optB88-vdW and 0.16 (18%) in RPBE. On average rev-vdW-DF2 put the 7 from the gas 0.56 eV (77%) too low, the 5 splittings on the surface 0.29 eV (31%) too low and the 3 recombinations 0.28 eV (22%) too high. In rev-vdW-DF2, 29 differences between them of over 0.2 eV (0.87 on average) were 58% off, and 86% had the right sign. So rev-vdW-DF2 missed our pass mark (0.2 eV and 25%, with differences under 50% off and 85% right in sign). RPBE met it. Trends between faces are barely tested. No measured case had a halogen, a precursor or a large ligand, or was on Mo or a silicide.", "Against 9 binding energies of H, O and small molecules on Ru, Rh and Ir, derived from measurements, the mean absolute error was 0.33 eV (29% of the mean size) in rev-vdW-DF2, 0.49 (43%) in r²SCAN+rVV10, 0.33 (29%) in optB88-vdW and 0.29 (25%) in RPBE. In rev-vdW-DF2, all of them were too strong. RPBE's error is mostly that of NH₃ and two alkanes, which it binds too weakly or not at all. In rev-vdW-DF2, 7 differences between them of over 0.2 eV (0.61 on average) were 25% off, and 100% had the right sign. So rev-vdW-DF2 missed our pass mark (0.2 eV and 25%, with differences under 50% off and 85% right in sign). Trends between faces are barely tested. No measured case had a halogen, a precursor or a large ligand, or was on Mo or a compound."], "this_network": {"fragments": 48, "steps": {"with a saddle": 67, "with no saddle on their lowest proposed path": 3, "with an estimated top": 3, "dropped, since a fragment of theirs falls apart by itself": 1}, "layers": 12}, "how_steps_are_given": "Each functional's list is the reaction energy and the barrier (electronic, in eV), and log10 of the rate constant per second at 200, 300 and 400 °C. All are for the bare face, and count from reactants that lie apart, so crowding changes them. A rate is the constant times each reactant's coverage, and a landing's is for one site at its dose's pressure. The bonds and the prefactor are rev-vdW-DF2's, and the prefactor goes with the electronic barrier at 300 °C. The lists of fastest steps rank only scissions, chosen transfers and desorption, and not additions or most other reverse steps, which may be faster.", "cycle": {"simulation": "rev-vdW-DF2's at 400 °C", "outcome": "no growth of MoSi2, with solid C favoured", "route": "A closed route for one unit of film, which doesn't run at any useful rate. It's pieced together from the commonest steps in any of that simulation's cycles, with a preference for taking up a co-reactant and for ordinary by-products.", "net": {"reaction": "MoCl4(g) + 3 SiH3CH3(g) → MoSi2(s) + SiCl4(g) + 3/2 C2H4(g) + 6 H2(g)", "electronic energy, and free energy at 200, 300 and 400 °C with each gas at 1 bar, in eV": {"rev-vdW-DF2": [-1.7, -4.12, -4.53, -4.95], "r²SCAN+rVV10": [-1.18, -3.6, -4.01, -4.43], "optB88-vdW": [-1.09, -3.5, -3.91, -4.33], "RPBE": [-0.79, -3.2, -3.61, -4.03]}, "agreement": "The functionals agree on the sign at 300 °C, where they differ by up to 0.92 eV, or 23% of its mean size.", "by_other_methods": {"about": "Enthalpy at 298 K, partly from measurement. The gases and the solid's free atoms are in each method, in Gaussians, with rev-vdW-DF2's vibrations. The atoms condense by their elements' measured enthalpies of sublimation (CRC Handbook, 2000), and a compound forms from its elements in rev-vdW-DF2. It has no spin–orbit coupling, whose lowering of a heavy atom would put deposition further downhill. No rate or simulation uses it. Against the tabulated enthalpies of 12 reductions of gaseous halides and oxides by H₂, the mean absolute error was 0.46 eV (20% of the mean size) in ωB97M-V, 0.55 (23%) in ωB97M(2) and 0.35 (15%) in CCSD(T). So ωB97M-V missed our pass mark (0.5 eV and 15%). On the 26 reactions by which the slabs' methods were checked, the mean absolute error was 0.72 eV (21% of the mean size) in ωB97M-V, 0.85 (25%) in ωB97M(2) and 0.32 (9.4%) in CCSD(T). On the 3 that burn ligands, the mean absolute error was 1.68 eV (2.7% of the mean size) in ωB97M-V, 1.68 (2.7%) in ωB97M(2) and 0.32 (2.1%) in CCSD(T) (on the 1 that gave a value). No scored case had Rh or Ir.", "enthalpy_at_25_°C_eV": {"CCSD(T)": -3.18, "ωB97M-V": -2.78, "ωB97M(2)": -2.57}}}, "doses": [{"dose": "MoCl4", "sum": "MoCl4(g) + 3 Si* → MoSi2(s) + SiCl4(g)", "steps": [{"step": "MoCl4(g) → MoCl4*", "rev-vdW-DF2": [-5.08, 0.0, 3.7, 3.7, 3.6], "r²SCAN+rVV10": [-5.08, 0.0, 3.7, 3.7, 3.6], "optB88-vdW": [-4.99, 0.0, 3.7, 3.7, 3.6], "RPBE": [-3.08, 0.0, 3.7, 3.7, 3.6]}, {"step": "MoCl4* → MoCl3* + Cl*", "rev-vdW-DF2": [0.39, 0.67, 6.2, 7.4, 8.3], "r²SCAN+rVV10": [0.32, 0.59, 7.0, 8.1, 8.9], "optB88-vdW": [0.33, 0.63, 6.6, 7.8, 8.6], "RPBE": [0.2, 0.57, 7.2, 8.3, 9.0], "bonds_at_the_saddle": "Mo–Cl 3.41 Å", "log10_prefactor": 13.3}, {"step": "MoCl3* → MoCl2* + Cl*", "note": "Its lowest proposed path only rose, with no saddle, so the barrier is a lower bound for that path.", "rev-vdW-DF2": [-0.01, 0.07, 11.7, 11.8, 11.9], "r²SCAN+rVV10": [0.03, 0.05, 11.8, 11.9, 12.0], "optB88-vdW": [-0.03, 0.06, 11.8, 11.9, 11.9], "RPBE": [-0.09, 0.07, 11.7, 11.8, 11.9], "log10_prefactor": 12.4}, {"step": "MoCl2* → MoCl* + Cl*", "rev-vdW-DF2": [0.58, 0.82, 4.2, 5.7, 6.8], "r²SCAN+rVV10": [0.88, 1.15, 0.7, 2.8, 4.3], "optB88-vdW": [0.52, 0.79, 4.5, 5.9, 7.0], "RPBE": [0.34, 0.67, 5.8, 7.0, 7.9], "bonds_at_the_saddle": "Mo–Cl 3.29 Å", "log10_prefactor": 12.9}, {"step": "MoCl* → Mo* + Cl*", "rev-vdW-DF2": [0.68, 0.84, 3.5, 5.0, 6.1], "r²SCAN+rVV10": [0.81, 0.96, 2.2, 4.0, 5.2], "optB88-vdW": [0.68, 0.85, 3.4, 4.9, 6.0], "RPBE": [0.89, 1.07, 1.0, 3.0, 4.4], "bonds_at_the_saddle": "Mo–Cl 3.49 Å", "log10_prefactor": 12.4}, {"step": "Cl* + Si* → SiCl*", "rev-vdW-DF2": [0.42, 7.7, 8.5, 9.1], "r²SCAN+rVV10": [0.35, 0.54, 6.9, 7.9, 8.6], "optB88-vdW": [0.45, 0.48, 7.5, 8.4, 9.0], "RPBE": [0.19, 0.48, 7.5, 8.4, 9.0], "bonds_at_the_saddle": "Si–Cl 2.66 Å", "log10_prefactor": 12.6}, {"step": "SiCl* + Cl* → SiCl2*", "rev-vdW-DF2": [0.3, 0.42, 7.6, 8.4, 9.0], "r²SCAN+rVV10": [0.27, 0.44, 7.5, 8.3, 8.9], "optB88-vdW": [0.32, 0.44, 7.5, 8.3, 8.8], "RPBE": [0.35, 0.5, 6.8, 7.7, 8.4], "bonds_at_the_saddle": "Cl–Si 2.73 Å", "log10_prefactor": 12.2}, {"step": "SiCl2* + Cl* → SiCl3*", "rev-vdW-DF2": [0.19, 0.24, 10.2, 10.6, 10.9], "r²SCAN+rVV10": [0.36, 0.37, 8.8, 9.5, 10.0], "optB88-vdW": [0.2, 0.2, 10.5, 10.9, 11.2], "RPBE": [0.32, 0.32, 9.3, 10.0, 10.4], "bonds_at_the_saddle": "Si–Cl 2.83 Å", "log10_prefactor": 12.7}, {"step": "SiCl3* + Cl* → SiCl4*", "rev-vdW-DF2": [0.75, 4.3, 5.7, 6.7], "r²SCAN+rVV10": [0.47, 0.72, 4.6, 5.9, 6.9], "optB88-vdW": [0.45, 0.73, 4.5, 5.9, 6.9], "RPBE": [0.51, 0.75, 4.3, 5.7, 6.7], "bonds_at_the_saddle": "Si–Cl 4.05 Å", "log10_prefactor": 12.3}, {"step": "SiCl4* → SiCl4(g)", "rev-vdW-DF2": [1.82, 1.82, -3.1, 0.2, 2.4], "r²SCAN+rVV10": [1.62, 1.62, -0.9, 1.9, 3.9], "optB88-vdW": [1.85, 1.85, -3.3, -0.1, 2.2], "RPBE": [0.37, 0.37, 12.5, 13.0, 13.1], "log10_prefactor": 16.2}, {"step": "Mo* → Mo(s)", "reaction_energy_eV": {"rev-vdW-DF2": -1.89, "r²SCAN+rVV10": -2.04, "optB88-vdW": -1.8, "RPBE": -1.8}}, {"step": "1/2 Mo(s) + Si* → 1/2 MoSi2(s)", "times": "2", "reaction_energy_eV": {"rev-vdW-DF2": -0.36, "r²SCAN+rVV10": -0.43, "optB88-vdW": -0.25, "RPBE": -0.44}}]}, {"dose": "SiH3CH3", "sum": "3 SiH3CH3(g) → 3/2 C2H4(g) + 6 H2(g) + 3 Si*", "steps": [{"step": "SiH3CH3(g) → SiH3CH3*", "times": "3", "rev-vdW-DF2": [-1.36, 0.0, 5.1, 5.0, 5.0], "r²SCAN+rVV10": [-1.48, 0.0, 5.1, 5.0, 5.0], "optB88-vdW": [-1.22, 0.0, 5.1, 5.0, 5.0], "RPBE": [-0.53, 0.0, 5.1, 5.0, 5.0]}, {"step": "SiH3CH3* → SiH2CH3* + H*", "times": "3", "rev-vdW-DF2": [0.03, 0.03, 12.7, 12.7, 12.8], "r²SCAN+rVV10": [0.13, 0.13, 11.6, 12.0, 12.3], "optB88-vdW": [-0.03, 0.01, 12.7, 12.7, 12.8], "RPBE": [-0.01, 0.02, 12.6, 12.7, 12.7], "bonds_at_the_saddle": "Si–H 2.31 Å", "log10_prefactor": 13.0}, {"step": "SiH2CH3* → SiHCH3* + H*", "times": "3", "rev-vdW-DF2": [-0.3, 0.24, 11.0, 11.4, 11.6], "r²SCAN+rVV10": [-0.38, 0.2, 11.4, 11.7, 11.9], "optB88-vdW": [-0.24, 0.28, 10.5, 11.0, 11.3], "RPBE": [-0.26, 0.29, 10.5, 10.9, 11.3], "bonds_at_the_saddle": "Si–H 2.77 Å", "log10_prefactor": 13.5}, {"step": "SiHCH3* → SiCH3* + H*", "times": "3", "note": "Its lowest proposed path had no saddle. Any further barrier is the height of a pose on that path over the lowest one.", "rev-vdW-DF2": [0.13, 0.13, 13.0, 13.1, 13.1], "r²SCAN+rVV10": [0.18, 0.18, 12.5, 12.9, 13.1], "optB88-vdW": [0.12, 0.12, 13.0, 13.1, 13.1], "RPBE": [0.14, 0.14, 12.9, 13.1, 13.1], "log10_prefactor": 14.3}, {"step": "SiCH3* → CH3* + Si*", "times": "3", "rev-vdW-DF2": [0.42, 1.05, 1.3, 3.2, 4.5], "r²SCAN+rVV10": [0.52, 1.22, -0.6, 1.7, 3.2], "optB88-vdW": [0.42, 1.06, 1.2, 3.1, 4.5], "RPBE": [0.72, 1.28, -1.1, 1.2, 2.8], "bonds_at_the_saddle": "C–Si 2.33 Å", "log10_prefactor": 12.4}, {"step": "CH3* → CH2* + H*", "times": "3", "rev-vdW-DF2": [-0.06, 0.48, 9.0, 9.7, 10.2], "r²SCAN+rVV10": [-0.09, 0.56, 8.1, 9.0, 9.6], "optB88-vdW": [-0.01, 0.51, 8.7, 9.5, 10.0], "RPBE": [0.07, 0.54, 8.3, 9.2, 9.8], "bonds_at_the_saddle": "C–H 1.72 Å", "log10_prefactor": 13.9}, {"step": "2 CH2* → C2H4*", "times": "3/2", "rev-vdW-DF2": [-0.04, 1.45, -2.7, 0.2, 2.2], "r²SCAN+rVV10": [-0.01, 1.68, -5.2, -1.9, 0.5], "optB88-vdW": [-0.06, 1.39, -2.0, 0.7, 2.7], "RPBE": [-0.04, 1.38, -1.9, 0.8, 2.7], "bonds_at_the_saddle": "C–C 2.26 Å", "log10_prefactor": 12.9}, {"step": "C2H4* → C2H4(g)", "times": "3/2", "rev-vdW-DF2": [1.25, 1.25, 4.3, 6.6, 8.2], "r²SCAN+rVV10": [1.44, 1.44, 2.3, 4.9, 6.8], "optB88-vdW": [1.14, 1.14, 5.4, 7.5, 9.0], "RPBE": [0.36, 0.36, 13.0, 13.1, 13.1], "log10_prefactor": 17.6}, {"step": "2 H* → H2*", "times": "6", "rev-vdW-DF2": [-0.14, 0.15, 11.0, 11.3, 11.5], "r²SCAN+rVV10": [-0.21, 0.1, 11.5, 11.7, 11.8], "optB88-vdW": [-0.1, 0.22, 10.3, 10.7, 11.0], "RPBE": [-0.2, 0.11, 11.4, 11.6, 11.8], "bonds_at_the_saddle": "H–H 1.38 Å", "log10_prefactor": 12.6}, {"step": "H2* → H2(g)", "times": "6", "rev-vdW-DF2": [0.61, 0.61, 8.6, 9.6, 10.3], "r²SCAN+rVV10": [0.69, 0.69, 7.7, 8.9, 9.7], "optB88-vdW": [0.55, 0.55, 9.3, 10.1, 10.7], "RPBE": [0.38, 0.38, 11.1, 11.6, 12.0], "log10_prefactor": 15.0}]}]}, "competing_reactions": {"fastest_steps_of_each_reactant_and_ligand": {"MoCl4*": [{"step": "MoCl4* → MoCl3* + Cl*", "values": "as above"}, {"step": "MoCl4* + SiH3* → MoCl3* + SiH3Cl*", "rev-vdW-DF2": [0.5, 0.82, 4.7, 6.2, 7.3], "r²SCAN+rVV10": [0.42, 0.82, 4.7, 6.2, 7.3], "optB88-vdW": [0.48, 0.78, 5.1, 6.6, 7.6], "RPBE": [0.38, 0.81, 4.8, 6.3, 7.4], "bonds_at_the_saddle": "Mo–Cl 4.74 Å, Cl–Si 2.97 Å", "log10_prefactor": 13.4}, {"step": "MoCl4* + Si* → MoCl3* + SiCl*", "rev-vdW-DF2": [0.81, 1.18, 0.9, 3.1, 4.7], "r²SCAN+rVV10": [0.67, 1.27, 0.0, 2.4, 4.0], "optB88-vdW": [0.79, 1.15, 1.3, 3.4, 4.9], "RPBE": [0.39, 1.12, 1.6, 3.6, 5.1], "bonds_at_the_saddle": "Mo–Cl 3.58 Å, Cl–Si 2.50 Å", "log10_prefactor": 13.5}, {"step": "MoCl4* → MoCl4(g)", "rev-vdW-DF2": [5.08, 5.08, -34.6, -25.4, -18.9], "r²SCAN+rVV10": [5.08, 5.08, -34.7, -25.4, -19.0], "optB88-vdW": [4.99, 4.99, -33.7, -24.6, -18.3], "RPBE": [3.08, 3.08, -13.3, -7.8, -4.0], "log10_prefactor": 19.3}], "SiH3CH3*": [{"step": "SiH3CH3* → SiH2CH3* + H*", "values": "as above"}, {"step": "SiH3CH3* → SiH3CH3(g)", "rev-vdW-DF2": [1.36, 1.36, 1.5, 4.0, 5.7], "r²SCAN+rVV10": [1.48, 1.48, 0.3, 3.0, 4.9], "optB88-vdW": [1.22, 1.22, 3.0, 5.3, 6.8], "RPBE": [0.53, 0.53, 10.3, 11.3, 12.0], "log10_prefactor": 16.0}, {"step": "SiH3CH3* → SiH3* + CH3*", "rev-vdW-DF2": [0.5, 1.11, -0.1, 2.0, 3.5], "r²SCAN+rVV10": [0.61, 1.2, -1.1, 1.2, 2.8], "optB88-vdW": [0.45, 1.12, -0.2, 1.9, 3.4], "RPBE": [0.59, 1.21, -1.1, 1.2, 2.7], "bonds_at_the_saddle": "C–Si 2.30 Å", "log10_prefactor": 11.8}]}, "the_precursor_alone": {"about": "One dose and purge of the precursor on the clean face at 400 °C, in rev-vdW-DF2's simulation.", "gases_given_off_less_taken_up_per_nm2": {"MoCl4(g)": -13, "SiCl4(g)": 10, "MoCl3(g)": 0.29}, "left_on_each_nm2": {"MoCl4*": 2.5}, "doubt": "For its gases to leave at 400 °C, the model's crowding has to weaken their binding: MoCl3's by at least 2.2 eV. On a real face they may stay, or react in another way.", "one_of_its_routes": "MoCl4(g) → MoCl4*", "steps": [{"step": "MoCl4(g) → MoCl4*", "values": "as above"}]}, "by_thermodynamics": {"about": "Each reactant's most favourable overall reaction by itself or with the film, whatever its rate, among the calculated solids and this network's gases, by rev-vdW-DF2's free energy at 300 °C.", "MoCl4": {"reaction": "8/7 MoSi2(s) + MoCl4(g) → 3/7 Mo5Si3(s) + SiCl4(g)", "electronic energy, and free energy at 200, 300 and 400 °C with each gas at 1 bar, in eV": {"rev-vdW-DF2": [-2.18, -2.01, -1.98, -1.94], "r²SCAN+rVV10": [-2.03, -1.86, -1.82, -1.79], "optB88-vdW": [-2.17, -2.0, -1.96, -1.93], "RPBE": [-1.78, -1.61, -1.58, -1.54]}, "agreement": "The functionals agree on the sign at 300 °C, where they differ by up to 0.40 eV, or 22% of its mean size."}, "SiH3CH3": {"reaction": "SiH3CH3(g) → SiC(s) + 3 H2(g)", "electronic energy, and free energy at 200, 300 and 400 °C with each gas at 1 bar, in eV": {"rev-vdW-DF2": [-0.01, -1.2, -1.38, -1.57], "r²SCAN+rVV10": [0.08, -1.11, -1.29, -1.48], "optB88-vdW": [0.03, -1.17, -1.35, -1.53], "RPBE": [0.6, -0.59, -0.77, -0.96]}, "agreement": "The functionals agree on the sign at 300 °C, where they differ by up to 0.61 eV, or 51% of its mean size."}}, "decomposition_in_the_gas": {"method": "Single points in Gaussian bases in our DFT code, on PBE0-D3(BJ) structures, for the single steps that a search with the learned potential OrbMol-v2 found likeliest. Saddles have transition-state theory's rates, and bonds that break without one a ceiling, from rejoining at every collision. The rates are for 10 Pa of the vapour in 100 Pa of N2, and are forward ones alone, so less is lost where the products rejoin. Surfaces, chains and routes of several steps aren't counted, and can be far faster. Against 5 measured rates of silanes' and aluminium alkyls' eliminations at high pressure, the rates were off by a mean factor of 18.1 in ωB97M-V, 19.8 in PBE0-D3(BJ) and 86.0 in r²SCAN-D4. As free-energy barriers, in ωB97M-V, 8 differences between them of over 0.2 eV (0.68 on average) were 29% off, and 100% had the right sign. So ωB97M-V missed our pass mark (tenfold, with differences under 50% off and 85% right in sign). No transition metal's rate was checked, nor the slowing at low pressure. These rates aren't in the simulation.", "MoCl4": {"fastest_at_400_°C": "MoCl4 → MoCl3 + Cl", "log10 of a ceiling on the calculated channels' forward rate per second at 200, 300 and 400 °C": {"ωB97M-V": [-19.1, -13.3, -9.4], "PBE0-D3(BJ)": [-20.2, -14.2, -10.2], "r²SCAN-D4": [-22.6, -16.1, -11.7], "ωB97M(2)": [-20.0, -14.1, -10.0], "CCSD(T)": [-18.8, -13.1, -9.2]}}, "SiH3CH3": {"fastest_at_400_°C": "SiH3CH3 → SiHCH3 + H2", "doubts": ["This molecule is one of the check's. At 915 °C and high pressure, ωB97M-V's rate for single molecules is 1.8 times too slow."], "log10 of the calculated channels' forward rate per second at 200, 300 and 400 °C": {"ωB97M-V": [-14.1, -9.2, -5.7], "PBE0-D3(BJ)": [-12.9, -8.2, -4.9], "r²SCAN-D4": [-12.6, -7.9, -4.7], "ωB97M(2)": [-15.1, -10.0, -6.4], "CCSD(T)": [-14.6, -9.5, -6.0]}}}}, "simulated_growth": {"about": "Simulated every 25 °C. Growth is the metal's atoms a nm² in the last cycle, and counts from 0.15. It's unlimited, as in chemical vapour deposition, if it's over 30 or if a dose of the precursor by itself still deposits over a quarter as much after 200 to 1,900 s of it, on the shared steps, which lack any traps or routes that this cycle's add. That deposit may then still be changing, by tenfold or more. What one reactant deposits otherwise is named at about that share, and etching is a net loss of the metal. Such rates assume an endless supply of gas. Self-limited growth needn't be saturated, since the cycle may clear the residues that stop a reactant by itself. A window is where growth is self-limited, the metal's share of the deposit is within 9 at.% of the film's, the precursor doesn't go on depositing with its residues, and no foreign solid is named. One is named only if it's favoured at the end of every dose (in unlimited growth, of the precursor's), among the elements and the incomplete set of compounds, nearly all binary, that were calculated. The face also has to hold over one atom a nm² of each of its foreign elements, even if only in whole ligands, so a solid may be favoured within a window too. Of several, the one that gains most for each of its atoms is named, though another may be more stable. Where the cycles swing, and no solid passes that test in all of them, one that passes it in over half of them is named. All four functionals put every checked deposition from a halide, a carbonyl or RuO4 too far uphill, by about half of its enthalpy's mean size, so a lack of growth, or etching, may be false even where they agree.", "doubt": "MoCl3 leaves as fast as its vapour pressure in the model allows at 350 to 375 and 425 °C in r²SCAN+rVV10. That rate is an upper bound, and the pressure can be several powers of ten off, so any etching, onset or end of growth there is unsure. Whether rev-vdW-DF2 has a window rests on which adsorbates are assumed to crowd each other.", "rev-vdW-DF2": {"outcomes": {"50 to 650 °C": "no growth of MoSi2, with solid C favoured"}, "°C": [100, 150, 200, 250, 300, 350, 400], "Mo in a cycle": [0, 0.017, 0.037, 0, 0, 0, 0], "Si in a cycle": [0, 0.034, 0.075, 0, 0, 0, 0], "Mo from the precursor alone": [0, 0.027, 0.0078, 0.02, 0, 0, 0], "still_changing_in_the_last_cycle": "175 to 200 and 325 °C", "earlier_cycles_that_did_grow_where_the_last_doesn't,_if_ten_or_more": {"175 °C": 66, "200 °C": 39, "225 °C": 19}, "at_400_°C_where_the_cycles_give_no_growth": {"left_on_each_nm2": {"Si*": 14, "C2*": 9.3}, "most_limiting_step": "MoCl3* → MoCl2* + Cl*, in the dose and purge of MoCl4. Its barrier on the bare face is 0.07 eV. Made ten times faster both ways, it raises the growth a few cycles later from 8.7e-07 to 8.6e-06, the most of 29 tried that pile up no residue. Over the last 20 of 200 more cycles the mean growth is 2.4e-06 with that haste, and 2.4e-07 without."}}, "r²SCAN+rVV10": {"outcomes": {"50 to 275 °C": "no growth of MoSi2, with solid C favoured", "300 to 350 °C": "self-limited growth, with solid C favoured", "375 to 650 °C": "no growth of MoSi2, with solid C favoured"}, "°C": [100, 150, 200, 250, 300, 350, 400], "Mo in a cycle": [0, 0, 0, 0.042, 0.17, 0.43, 0], "Si in a cycle": [0, 0, 0.0086, 0.085, 0.33, 0.86, 0], "Mo from the precursor alone": [0, 0, 0, 0, 0.0059, 0, 0], "still_changing_in_the_last_cycle": "275 to 375 and 425 to 650 °C", "earlier_cycles_that_did_grow_where_the_last_doesn't,_if_ten_or_more": {"375 °C": 89, "400 °C": 55}, "at_275_°C_where_the_cycles_give_no_growth": {"left_on_each_nm2": {"Si*": 11, "C2*": 6.9, "SiCH3*": 1.2}, "most_limiting_step": "None was confirmed. Making SiCl2* → SiCl2(g) ten times faster both ways raises the growth a few cycles later from 0.09 to 0.15, the most of 15 tried that pile up no residue, but that gain fades. Over the last 20 of 200 more cycles the mean growth is 0.099 with that haste, and 0.069 without. No other step was followed so long."}}, "optB88-vdW": {"outcomes": {"50 to 150 °C": "no growth of MoSi2, with solid C favoured", "175 to 200 °C": "self-limited growth, with solid C favoured", "225 to 650 °C": "no growth of MoSi2, with solid C favoured"}, "°C": [100, 150, 200, 250, 300, 350, 400], "Mo in a cycle": [0, 0.017, 0.17, 0, 0, 0, 0], "Si in a cycle": [0, 0.034, 0.34, 0, 0, 0, 0], "Mo from the precursor alone": [0.0064, 0.015, 0.01, 0, 0, 0, 0], "still_changing_in_the_last_cycle": "175 to 200 °C", "earlier_cycles_that_did_grow_where_the_last_doesn't,_if_ten_or_more": {"225 °C": 37, "250 °C": 11}, "at_150_°C_where_the_cycles_give_no_growth": {"left_on_each_nm2": {"SiCH3*": 6.4, "MoCl4*": 2.5, "CH*": 0.53, "Si*": 0.41}, "most_limiting_step": "SiCH3* → CH3* + Si*, in the dose and purge of SiH3CH3. Its barrier on the bare face is 1.06 eV. Made ten times faster both ways, it raises the growth a few cycles later from 0.017 to 0.03, the most of 21 tried that pile up no residue. Over the last 20 of 200 more cycles the mean growth is 0.035 with that haste, and 0.017 without."}}, "RPBE": {"outcomes": {"50 to 650 °C": "no growth of MoSi2, with solid C favoured"}, "°C": [100, 150, 200, 250, 300, 350, 400], "Mo in a cycle": [0, 0, 0, 0, 0, 0, 0], "Si in a cycle": [0, 0, -0.087, 0, 0, 0, 0], "Mo from the precursor alone": [0, 0, 0, 0, 0, -0.033, "etches all within reach"], "still_changing_in_the_last_cycle": "175 and 250 °C", "where_the_film_loses_almost_only_Si,_which_can't_last": "200 °C", "at_400_°C_where_the_cycles_give_no_growth": {"left_on_each_nm2": {"Si*": 14, "C2*": 5.6}}}, "rev-vdW-DF2, if every adsorbate crowds every other": {"50 to 250 °C": "no growth of MoSi2", "375 to 400 °C": "self-limited growth, with solid C favoured", "425 to 650 °C": "self-limited growth, with solid C favoured; a dose converts or removes nearly all of the main solid within reach, so the amounts may depend on that assumed depth"}, "rev-vdW-DF2, if a metal atom can join or leave the film with one halogen, as at a kink": {"50 to 150 °C": "no growth of MoSi2, with solid C favoured", "175 °C": "self-limited growth, with solid C favoured", "200 to 650 °C": "no growth of MoSi2, with solid C favoured"}}, "one_simulated_cycle": {"about": "Cycle 100 of rev-vdW-DF2's simulation at 400 °C, on each nm². Only the largest amounts are given.", "doses": [{"dose": "MoCl4", "gases_given_off_less_taken_up": {"MoCl4(g)": -0.062, "MoCl3(g)": 0.062, "SiCl2(g)": 0.031}, "left_after_its_purge": {"Si*": 14, "C2*": 9.3}, "change_in_solids": {}}, {"dose": "SiH3CH3", "gases_given_off_less_taken_up": {"H2(g)": 0.05, "SiH3CH3(g)": -0.031, "CH3(g)": 0.029}, "left_after_its_purge": {"Si*": 14, "C2*": 9.3}, "change_in_solids": {}}]}, "simulated_window_up_to_400_°C": {"rev-vdW-DF2": "none", "r²SCAN+rVV10": "none", "optB88-vdW": "none", "RPBE": "none", "agreement": "No functional has one.", "rev-vdW-DF2, if every adsorbate crowds every other": "275 to 350 °C", "rev-vdW-DF2, if a metal atom can join or leave the film with one halogen, as at a kink": "none", "self-limited growth, without the window's other conditions": {"rev-vdW-DF2": "none", "r²SCAN+rVV10": "300 to 350 °C", "optB88-vdW": "175 to 200 °C", "RPBE": "none"}}}